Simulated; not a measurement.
{"formula": "SrPd12P6", "space_group": "R-3m", "property": "Bader charges", "method": {"name": "r²SCAN, with Bader's analysis of the density", "program": "our DFT code", "known_error": "In our tests on over 100 crystals, our DFT code's and VASP's mean charges of an element differed by 0.01 e in the median, and by about 0.3 e at most, in perchlorates, where our DFT code's match a calculation with all the electrons."}, "notes": ["A Bader charge is not an oxidation state: in a salt it's usually smaller, and in an alloy it also counts how the atoms share the space.", "Our own script averages the atoms' charges, and gives any maximum of the density on a bond between two like atoms of a non-metal or metalloid to those atoms.", "Electrons between the atoms, as in an electride, count as an atom's unless the density has a maximum there."], "values": {"mean_charges_e": {"Sr": 1.52, "Pd": -0.06, "P": -0.14}, "mean_basin_volumes_Å3": {"Sr": 21.1, "Pd": 16.7, "P": 14.6}}, "structure": {"cell": {"a": 10.976, "c": 8.907}, "sites": [["Sr", "3a", 0, 0, 0], ["Pd", "18g", 0.3723, 0, 0.5], ["Pd", "18h", 0.091, 0.909, 0.3641], ["P", "18h", 0.1441, 0.8559, 0.6225]], "relaxed_in": "r²SCAN", "starting_structure": "a calculated one from the Alexandria database"}, "ground_state": {"method": "r²SCAN", "program": "our DFT code", "energy_above_hull_meV_per_atom": 73, "magnetic_order": "none"}, "run_times": {"this_property": ["Our DFT code, r²SCAN single point with Bader charges (19 atoms, 7×7×7 k-mesh): 18 s on 16 vCPUs (Intel Xeon)."]}}